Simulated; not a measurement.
{"formula": "Tl", "space_group": "P6_3/mmc", "property": "sound speeds, the Debye temperature, and rough estimates of the thermal conductivity", "method": {"name": "Christoffel's equation for sound, starting from the crystal as relaxed in r²SCAN", "program": "dft", "run_in": "r²SCAN", "by_quantity": ["Debye temperature, longitudinal speed of sound, transverse speed of sound: r²SCAN, from the elastic constants"], "in_general": "The elastic constants, from strained cells in the ground state's own method, give the speeds and the Debye temperature. Cahill's model gives the conductivity of a glass, and Slack's formula a rough one for the crystal, with no scattering calculated and the anharmonicity guessed from Poisson's ratio. In our test on 51 measured crystals, with r²SCAN's elastic constants, Slack's was typically off by a factor of 2.6, either way. The ground state's own program gives the stresses. Our own scripts fit the elastic constants to them, and apply the published formulas."}, "structure": {"cell": {"a": 3.54, "c": 5.548}, "sites": [["Tl", "2c", "1/3", "2/3", 0.25]], "relaxed_in": "r²SCAN", "starting_structure": "a measured one from the Crystallography Open Database"}, "values": {"longitudinal_sound_speed_of_a_polycrystal_in_km/s": 1.89, "shear_sound_speed_of_a_polycrystal_in_km/s": 0.72, "Debye_mean_of_the_sound_speeds_in_km/s": 0.79, "highest_sound_speed_in_any_direction_in_km/s": 2.15, "lowest_sound_speed_in_any_direction_in_km/s": 0.54, "acoustic_impedance_of_a_polycrystal_in_MRayl": 21.3, "Debye_temperature_from_the_elastic_constants_in_K": 76, "least_lattice_thermal_conductivity_at_300_K_by_Cahill's_model_in_W/(m_K)": 0.19, "lattice_thermal_conductivity_at_300_K_by_Slack's_formula_in_W/(m_K)": null}, "notes_on_the_results": {"notes": ["Sound, from the elastic constants by the DFT code's r²SCAN: in a polycrystal 1.89 km/s lengthwise and 0.72 in shear, from a bulk modulus of 32.4 GPa, a shear modulus of 5.8 GPa and a density of 11.28 g/cm³. Its acoustic impedance is 21.3 MRayl.", "The three waves' speeds in km/s are 1.80, 0.82 and 0.54 along a; 2.15, 0.82 and 0.82 along c. Over all directions they range from 0.54 to 2.15.", "Debye temperature: 76 K, from a mean speed of 0.79 km/s, which is over the single crystal's directions and weights the slowest waves most.", "Cahill's model gives 0.19 W/(m K) at 300 K for the conductivity that its lattice would have as a glass, which is roughly the least that it could have.", "In r²SCAN it is a metal, whose electrons carry and scatter heat, so Slack's estimate is left out."]}, "run_times": {"this_calculation": ["r²SCAN relaxation in a fixed cell for the elastic constants, 4 runs (2 atoms, 7,935 k-points): from 5 s (1 step) to 39 s (4 steps) on 16 vCPUs, summing to 85 s."]}}